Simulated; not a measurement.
{"formula": "K3IF8", "space_group": "I4/mmm", "property": "relaxed structure and formation energy", "method": {"name": "r²SCAN", "program": "dft", "known_error": "On oxides and halides in our tests, it missed measured formation enthalpies by 0.07 eV per atom and volumes by 1% on average. Its competing phases and elements may have used any of our builds. Put on one zero, their energies agreed within 0.13 meV per atom in nine of ten, but about one magnetic run in fifty ended in another state."}, "notes": ["A learned potential took the relaxation's first steps, and DFT finished it. No distortion of lower symmetry was looked for, except any that an order of spins or orbitals brings, so the crystal may be unstable against one.", "The values with spin–orbit coupling rest on a further run, with no atom moved. All the others leave it out.", "The hull is built from a list of measured and predicted phases of these elements, in the same method. Most of those were relaxed by a learned potential and then loosely by DFT, which in a few left the potential's cell as it was.", "A label such as K1 counts that element's sites, in the structure's order.", "The formation energy is relative to bcc K, solid I₂ and F₂ molecules.", "The gap of a halide in r²SCAN is typically 25 to 35% too narrow, by our tests.", "With spin–orbit coupling a gap in r²SCAN is usually too narrow, so it needn't be nearer the real one than the gap without."], "values": {"formation_energy_eV_per_atom": -2.341, "energy_above_hull_meV_per_atom": 20, "cohesive_energy_eV_per_atom": 3.24, "band_gap_eV": 4.61, "gap_is_direct": false, "least_direct_gap_eV": 4.73, "density_g_per_cm3": 3.3, "volume_Å3_per_atom": 16.6, "magnetic_order": "none", "formation_energy_with_spin_orbit_eV_per_atom": -2.333, "band_gap_with_spin_orbit_eV": 4.07, "least_direct_gap_with_spin_orbit_eV": 4.19, "dimensions_of_bonding": 3, "is_polar": false, "nearest_neighbours_Å": {"I–F": 2.13, "K–F": 2.68}, "neighbours": {"K1": "8 F at 2.71 Å [distorted KF₈ cube]", "K2": "8 F at 2.68 Å [distorted KF₈ cube]", "I": "8 F at 2.13 Å [IF₈ cube]", "F": "1 I at 2.13 Å and 3 K (2 at 2.68 and 1 at 2.71 Å)"}, "lowest_mixture_of_other_formulas": [{"formula": "K2IF7", "space_group": "C2/c", "share_of_atoms": 0.833, "formation_energy_eV_per_atom": -2.247, "structure_is_from": "Alexandria"}, {"formula": "KF", "space_group": "Fm-3m", "share_of_atoms": 0.167, "formation_energy_eV_per_atom": -2.929, "structure_is_from": "the Materials Project"}], "energy_above_that_mixture_meV_per_atom": 20}, "structure": {"cell": {"a": 5.874, "c": 11.545}, "sites": [["K", "2a", 0, 0, 0], ["K", "4d", 0, 0.5, 0.25], ["I", "2b", 0, 0, 0.5], ["F", "16m", 0.2091, 0.2091, 0.3935]], "relaxed_in": "r²SCAN", "before_relaxation": {"source": "a calculated one from the Open Quantum Materials Database", "space_group": "I4/mmm", "cell": {"a": 5.721, "c": 11.226}, "sites": [["K", "2a", 0, 0, 0], ["K", "4d", 0, 0.5, 0.25], ["I", "2b", 0, 0, 0.5], ["F", "16m", 0.2145, 0.2145, 0.3907]]}}, "notes_on_the_results": {"notes": ["Another structure of this formula, one built by analogy with a form of K₃ReF₈, in space group P6_3mc, lies 18 meV per atom below the crystal. That structure has a formation energy of −2.359 eV per atom and 16.3 Å³ per atom, and is listed with 24 atoms in its primitive cell. On its own mesh of k-points, that structure's gap is 4.7 eV in r²SCAN.", "The relaxed crystal is itself among the listed phases, one from OQMD.", "No moments survive from a start with parallel spins.", "The band gap is indirect, from the zone-boundary point k = (0.5, 0.5, 0.5) to the zone-boundary point k = (0, 0, 1). The least direct gap lies at the zone-boundary point k = (0.5, 0, 0.5). Here k is in the reciprocal axes of the conventional cell."]}, "run_times": {"relaxation_and_ground_state": ["The learned potential PET-MAD, first guess at the structure, which DFT may not use (12 atoms): 11 s on 4 vCPUs (AMD EPYC).", "r²SCAN single point, 3 runs (12 atoms): from 7 s (32 k-points) to 16 s (200 k-points) on 4 vCPUs (Intel Xeon), summing to 36 s.", "r²SCAN relaxation (12 atoms, 75 k-points, 5 steps): 19 s on 4 vCPUs (Intel Xeon).", "r²SCAN single point with band energies, 3 runs (12 atoms, 75 k-points): from 9 s (bands at 6 k-points) to 18 s (bands at 50 k-points) on 4 vCPUs (Intel Xeon), summing to 44 s.", "r²SCAN+SOC single point with band energies (12 atoms, 32 k-points, bands at 10 k-points): 21 s on 4 vCPUs (Intel Xeon).", "r²SCAN+SOC single point with band energies (12 atoms, 32 k-points, with a search for the band edges over many further k-points): 8 s on 16 vCPUs (AMD EPYC).", "Together these used 11 vCPU-minutes."]}}